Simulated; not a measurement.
{"formula": "CaSc2TiO6", "space_group": "R3", "property": "surface energy and band edges", "of": {"face": "(1 0 -1 4)", "terminations": ["O, with O at 0.60 Å and O at 0.73 Å beneath it as cut", "O, with O at 0.69 Å and O at 0.84 Å beneath it as cut"]}, "method": {"name": "r²SCAN on a slab", "program": "dft"}, "notes": ["The cut breaks 9.6 Sc–O (2.11 to 2.21 Å), 7.2 Ca–O (2.24 to 2.49 Å) and 2.4 Ti–O (2.05 Å) bonds per nm², for the two new faces together.", "The slab's two sides differ, so its energy and stress are their means, and any pair of numbers is in the order of the terminations.", "The slab is bare and stoichiometric. A learned potential (PET-OMat) chose its cut.", "The remaining notes are on the crystal's structure and ground state.", "In a wide-gap oxide of Ti, V, Nb, Ta, Mo or W, the gap in r²SCAN is typically 0 to 15% below the measured edge of absorption, by our tests."], "caution": "Some of these results are doubtful; see the notes after them.", "structure": {"cell": {"a": 5.356, "c": 14.302}, "sites": [["Ca", "3a", 0, 0, 0], ["Sc", "3a", 0, 0, 0.2195], ["Sc", "3a", 0, 0, 0.7236], ["Ti", "3a", 0, 0, 0.5177], ["O", "9b", 0.0182, 0.3345, 0.1246], ["O", "9b", 0.0786, 0.7088, 0.2828]], "relaxed_in": "r²SCAN", "starting_structure": "a calculated one from the Alexandria database", "slab": {"atoms": 60, "thickness_A": 17.0, "surface_cell": {"a": 5.36, "b": 7.81, "gamma": 90.0}}}, "values": {"mean_surface_energy_J_per_m2": null, "ionisation_energy_eV": null, "electron_affinity_eV": null}, "ground_state": {"method": "r²SCAN", "program": "dft", "energy_above_hull_meV_per_atom": 74, "magnetic_order": "none"}, "notes_on_the_results": {"notes": ["As cut, the slab has an electric field inside, from a polar cut or from charge that passes between its sides, and it wasn't relaxed. Another termination of this face needn't have one. Such a field tilts a slab's levels, and makes its energy depend on its thickness. So its figures are unreliable, and none is given as a value."], "on_the_method": {"known_error": "None applies, since it gives no value."}}, "run_times": {"this_property": ["The learned potential PET-OMat, first guess at the structure, which DFT may not use (10 atoms): 16 s on 4 vCPUs (AMD EPYC).", "The learned potential PET-OMat, screening and relaxations of candidate slabs, 6 runs (at most 128 atoms): from 1.9 min (1 face) to 7.3 min (14 faces) on 16 vCPUs (AMD EPYC), summing to 20 min.", "r²SCAN single point, 19 runs: from 17 s (60 atoms, 12 k-points, cell with vacuum) to 4.9 min (80 atoms, 66 k-points, cell with vacuum) on 16 vCPUs, summing to 31 min.", "r²SCAN single point, 6 runs (10 atoms): from 13 s (108 k-points) to 29 s (112 k-points) on 4 vCPUs (Intel Xeon), summing to 1.9 min.", "r²SCAN relaxation in a fixed cell, 2 runs (9 k-points, cell with vacuum): 38 s (40 atoms, 6 steps) and 52 s (60 atoms, 7 steps) on 16 vCPUs (Intel Xeon).", "r²SCAN single point with band energies (60 atoms, 12 k-points, bands at 29 k-points, cell with vacuum): 2.3 min on 16 vCPUs (Intel Xeon).", "r²SCAN single point with band energies, 2 runs (10 atoms, bands at 1 k-point): 8 s (4×4×4 k-mesh) and 12 s (50 k-points) on 4 vCPUs (Intel Xeon).", "HSE06 single point with band energies (10 atoms, 50 k-points, bands at 3 k-points): 22 s on 16 vCPUs (Intel Xeon).", "HSE06 single point (40 atoms, 6 k-points, cell with vacuum): 71 s on 16 vCPUs (Intel Xeon).", "Together these used 15 vCPU-hours.", "These runs were for 7 cuts of its faces together."]}}